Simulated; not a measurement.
{"formula": "Ni15Ti4O24", "space_group": "P-3m1", "property": "shifts of the vibrations at Γ with pressure", "method": {"name": "harmonic modes at Γ, from force constants by displacements in r²SCAN+U, in cells with 2% less and more volume, with the shape and atoms relaxed, in the same magnetic order", "program": "The DFT code, with our own scripts for the modes and their slopes", "known_error": "We haven't tested a magnet's slopes against measurement, but in 14 insulators without moments, half of 62 measured slopes, all under 10 cm⁻¹ per GPa, were met within 0.4."}, "notes": ["A Grüneisen parameter is −d ln ν/d ln V, and a slope is that times the frequency over the bulk modulus, both at zero pressure and 0 K.", "In our tests, two codes' Grüneisen parameters differed by up to 0.15 for lines above 170 cm⁻¹, and mostly by up to 0.4 for those from 90 to 150, and none under 90 was compared. For a line near 90 cm⁻¹ that pressure softens fast, they were −5.9 and −4.4.", "Polar modes are taken at their transverse frequencies.", "The remaining notes are on the crystal's structure and ground state.", "In our tests on oxides of divalent Mn or Ni, the gap in r²SCAN with a U was mostly too narrow, by up to 1.8 eV.", "r²SCAN+U can choose the wrong magnetic order, or give one to a crystal that really has none."], "structure": {"cell": {"a": 5.904, "c": 14.375}, "sites": [["Ni", "1a", 0, 0, 0], ["Ni", "2d", "1/3", "2/3", 0.3324], ["Ni", "3e", 0.5, 0, 0], ["Ni", "3f", 0.5, 0, 0.5], ["Ni", "6i", 0.1648, 0.8352, 0.1665], ["Ti", "2c", 0, 0, 0.3759], ["Ti", "2d", "1/3", "2/3", 0.7117], ["O", "2c", 0, 0, 0.2483], ["O", "2d", "1/3", "2/3", 0.0831], ["O", "2d", "1/3", "2/3", 0.5832], ["O", "6i", 0.1503, 0.8497, 0.9252], ["O", "6i", 0.1703, 0.8297, 0.4174], ["O", "6i", 0.4965, 0.5035, 0.247]], "relaxed_in": "r²SCAN+U (U = 2.4 eV on Ni and 1.4 eV on Ti)", "starting_structure": "a calculated one from the Materials Project"}, "values": {"highest_mode_slope_cm-1_per_GPa": 4.4, "highest_mode_gruneisen_parameter": 1.08, "least_gruneisen_parameter_of_modes_from_50_cm-1": 0.09, "modes": [{"frequency_cm-1": 81, "symmetry": "Eu", "allowed_in": "infrared", "gruneisen_parameter": 0.4, "slope_cm-1_per_GPa": 0.1, "kinetic_energy_and_motion": "Ni 65%, O 26%"}, {"frequency_cm-1": 93, "symmetry": "Eg", "allowed_in": "Raman", "gruneisen_parameter": 0.9, "slope_cm-1_per_GPa": 0.5, "kinetic_energy_and_motion": "Ni 53%, O 25%, Ti 22%"}, {"frequency_cm-1": 149, "symmetry": "Eu", "allowed_in": "infrared", "gruneisen_parameter": 1.2, "slope_cm-1_per_GPa": 0.9, "kinetic_energy_and_motion": "Ni 74%, O 16%"}, {"frequency_cm-1": 151, "symmetry": "A2u", "allowed_in": "infrared", "gruneisen_parameter": 1.2, "slope_cm-1_per_GPa": 0.9, "kinetic_energy_and_motion": "Ni 74%, O 21%"}, {"frequency_cm-1": 154, "symmetry": "A2g", "allowed_in": "neither Raman nor infrared", "gruneisen_parameter": 0.4, "slope_cm-1_per_GPa": 0.3, "kinetic_energy_and_motion": "Ni 87%"}, {"frequency_cm-1": 155, "symmetry": "A1u", "allowed_in": "neither Raman nor infrared", "gruneisen_parameter": 0.1, "slope_cm-1_per_GPa": 0.1, "kinetic_energy_and_motion": "Ni 85%"}, {"frequency_cm-1": 160, "symmetry": "Eg", "allowed_in": "Raman", "gruneisen_parameter": 0.5, "slope_cm-1_per_GPa": 0.4, "kinetic_energy_and_motion": "Ni 69%, O 18%"}, {"frequency_cm-1": 163, "symmetry": "A1u", "allowed_in": "neither Raman nor infrared", "gruneisen_parameter": 0.5, "slope_cm-1_per_GPa": 0.4, "kinetic_energy_and_motion": "Ni 89%"}, {"frequency_cm-1": 165, "symmetry": "Eu", "allowed_in": "infrared", "gruneisen_parameter": 0.7, "slope_cm-1_per_GPa": 0.6, "kinetic_energy_and_motion": "Ni 90%"}, {"frequency_cm-1": 170, "symmetry": "A1g", "allowed_in": "Raman", "gruneisen_parameter": 1.25, "slope_cm-1_per_GPa": 1.1, "kinetic_energy_and_motion": "Ni 61%, O 25%"}, {"frequency_cm-1": 189, "symmetry": "Eu", "allowed_in": "infrared", "gruneisen_parameter": 0.8, "slope_cm-1_per_GPa": 0.8, "kinetic_energy_and_motion": "Ni 77%"}, {"frequency_cm-1": 195, "symmetry": "Eu", "allowed_in": "infrared", "gruneisen_parameter": 0.9, "slope_cm-1_per_GPa": 0.9, "kinetic_energy_and_motion": "Ni 70%, Ti 15%"}, {"frequency_cm-1": 202, "symmetry": "Eu", "allowed_in": "infrared", "gruneisen_parameter": 0.54, "slope_cm-1_per_GPa": 0.6, "kinetic_energy_and_motion": "Ni 70%, Ti 16%"}, {"frequency_cm-1": 203, "symmetry": "Eg", "allowed_in": "Raman", "gruneisen_parameter": 0.9, "slope_cm-1_per_GPa": 0.9, "kinetic_energy_and_motion": "Ni 47%, Ti 31%, O 22%"}, {"frequency_cm-1": 204, "symmetry": "A2u", "allowed_in": "infrared", "gruneisen_parameter": 0.09, "slope_cm-1_per_GPa": 0.1, "kinetic_energy_and_motion": "Ni 56%, Ti 26%, O 18%"}, {"frequency_cm-1": 208, "symmetry": "A2u", "allowed_in": "infrared", "gruneisen_parameter": 0.31, "slope_cm-1_per_GPa": 0.3, "kinetic_energy_and_motion": "Ti 50%, Ni 28%, O 22%"}, {"frequency_cm-1": 210, "symmetry": "A1u", "allowed_in": "neither Raman nor infrared", "gruneisen_parameter": 1.76, "slope_cm-1_per_GPa": 1.9, "kinetic_energy_and_motion": "Ni 96%"}, {"frequency_cm-1": 211, "symmetry": "Eu", "allowed_in": "infrared", "gruneisen_parameter": 1.09, "slope_cm-1_per_GPa": 1.2, "kinetic_energy_and_motion": "Ni 86%"}, {"frequency_cm-1": 213, "symmetry": "A1g", "allowed_in": "Raman", "gruneisen_parameter": 1.02, "slope_cm-1_per_GPa": 1.1, "kinetic_energy_and_motion": "Ti 60%, O 34%"}, {"frequency_cm-1": 215, "symmetry": "Eg", "allowed_in": "Raman", "gruneisen_parameter": 1.03, "slope_cm-1_per_GPa": 1.1, "kinetic_energy_and_motion": "Ni 79%"}, {"frequency_cm-1": 218, "symmetry": "Eu", "allowed_in": "infrared", "gruneisen_parameter": 1.11, "slope_cm-1_per_GPa": 1.2, "kinetic_energy_and_motion": "Ni 89%"}, {"frequency_cm-1": 232, "symmetry": "A1g", "allowed_in": "Raman", "gruneisen_parameter": 0.66, "slope_cm-1_per_GPa": 0.8, "kinetic_energy_and_motion": "Ni 69%, Ti 19%"}, {"frequency_cm-1": 234, "symmetry": "Eu", "allowed_in": "infrared", "gruneisen_parameter": 1.41, "slope_cm-1_per_GPa": 1.7, "kinetic_energy_and_motion": "Ni 95%"}, {"frequency_cm-1": 242, "symmetry": "A2u", "allowed_in": "infrared", "gruneisen_parameter": 1.24, "slope_cm-1_per_GPa": 1.6, "kinetic_energy_and_motion": "Ni 89%"}, {"frequency_cm-1": 248, "symmetry": "Eg", "allowed_in": "Raman", "gruneisen_parameter": 1.57, "slope_cm-1_per_GPa": 2.0, "kinetic_energy_and_motion": "Ni 56%, Ti 26%, O 19%"}, {"frequency_cm-1": 256, "symmetry": "A2u", "allowed_in": "infrared", "gruneisen_parameter": 0.99, "slope_cm-1_per_GPa": 1.3, "kinetic_energy_and_motion": "Ni 74%, O 19%"}, {"frequency_cm-1": 287, "symmetry": "Eu", "allowed_in": "infrared", "gruneisen_parameter": 1.72, "slope_cm-1_per_GPa": 2.5, "kinetic_energy_and_motion": "Ni 57%, Ti 23%, O 20%"}, {"frequency_cm-1": 290, "symmetry": "Eg", "allowed_in": "Raman", "gruneisen_parameter": 1.75, "slope_cm-1_per_GPa": 2.6, "kinetic_energy_and_motion": "Ni 54%, O 24%, Ti 22%"}, {"frequency_cm-1": 294, "symmetry": "A2u", "allowed_in": "infrared", "gruneisen_parameter": 1.24, "slope_cm-1_per_GPa": 1.9, "kinetic_energy_and_motion": "Ni 75%"}, {"frequency_cm-1": 300, "symmetry": "A1g", "allowed_in": "Raman", "gruneisen_parameter": 1.2, "slope_cm-1_per_GPa": 1.9, "kinetic_energy_and_motion": "Ni 59%, Ti 26%"}, {"frequency_cm-1": 301, "symmetry": "Eg", "allowed_in": "Raman", "gruneisen_parameter": 1.51, "slope_cm-1_per_GPa": 2.3, "kinetic_energy_and_motion": "O 97%"}, {"frequency_cm-1": 309, "symmetry": "A2g", "allowed_in": "neither Raman nor infrared", "gruneisen_parameter": 1.72, "slope_cm-1_per_GPa": 2.8, "kinetic_energy_and_motion": "O 98%; stretches Ni–O"}, {"frequency_cm-1": 310, "symmetry": "Eu", "allowed_in": "infrared", "gruneisen_parameter": 1.58, "slope_cm-1_per_GPa": 2.5, "kinetic_energy_and_motion": "Ni 71%, O 24%"}, {"frequency_cm-1": 312, "symmetry": "A2u", "allowed_in": "infrared", "gruneisen_parameter": 1.86, "slope_cm-1_per_GPa": 3.0, "kinetic_energy_and_motion": "Ni 84%"}, {"frequency_cm-1": 314, "symmetry": "A1g", "allowed_in": "Raman", "gruneisen_parameter": 1.34, "slope_cm-1_per_GPa": 2.2, "kinetic_energy_and_motion": "Ni 74%, Ti 16%"}, {"frequency_cm-1": 317, "symmetry": "Eu", "allowed_in": "infrared", "gruneisen_parameter": 1.87, "slope_cm-1_per_GPa": 3.1, "kinetic_energy_and_motion": "Ni 65%, O 19%, Ti 16%"}, {"frequency_cm-1": 323, "symmetry": "Eg", "allowed_in": "Raman", "gruneisen_parameter": 1.56, "slope_cm-1_per_GPa": 2.6, "kinetic_energy_and_motion": "O 97%; stretches Ni–O"}, {"frequency_cm-1": 327, "symmetry": "A2u", "allowed_in": "infrared", "gruneisen_parameter": 1.57, "slope_cm-1_per_GPa": 2.6, "kinetic_energy_and_motion": "Ni 81%"}, {"frequency_cm-1": 336, "symmetry": "A2u", "allowed_in": "infrared", "gruneisen_parameter": 1.3, "slope_cm-1_per_GPa": 2.3, "kinetic_energy_and_motion": "Ni 90%"}, {"frequency_cm-1": 339, "symmetry": "Eu", "allowed_in": "infrared", "gruneisen_parameter": 1.85, "slope_cm-1_per_GPa": 3.2, "kinetic_energy_and_motion": "O 77%, Ni 22%; stretches Ni–O"}, {"frequency_cm-1": 340, "symmetry": "A2g", "allowed_in": "neither Raman nor infrared", "gruneisen_parameter": 2.11, "slope_cm-1_per_GPa": 3.7, "kinetic_energy_and_motion": "O 100%; stretches Ni–O"}, {"frequency_cm-1": 342, "symmetry": "A1u", "allowed_in": "neither Raman nor infrared", "gruneisen_parameter": 1.98, "slope_cm-1_per_GPa": 3.5, "kinetic_energy_and_motion": "O 88%; stretches Ni–O"}, {"frequency_cm-1": 344, "symmetry": "Eg", "allowed_in": "Raman", "gruneisen_parameter": 1.85, "slope_cm-1_per_GPa": 3.3, "kinetic_energy_and_motion": "O 94%; stretches Ni–O"}, {"frequency_cm-1": 352, "symmetry": "Eg", "allowed_in": "Raman", "gruneisen_parameter": 2.32, "slope_cm-1_per_GPa": 4.2, "kinetic_energy_and_motion": "O 91%; stretches Ni–O"}, {"frequency_cm-1": 356, "symmetry": "Eu", "allowed_in": "infrared", "gruneisen_parameter": 1.72, "slope_cm-1_per_GPa": 3.1, "kinetic_energy_and_motion": "O 88%; stretches Ni–O"}, {"frequency_cm-1": 368, "symmetry": "Eu", "allowed_in": "infrared", "gruneisen_parameter": 1.69, "slope_cm-1_per_GPa": 3.2, "kinetic_energy_and_motion": "O 82%, Ni 16%; stretches Ni–O"}, {"frequency_cm-1": 373, "symmetry": "A2g", "allowed_in": "neither Raman nor infrared", "gruneisen_parameter": 2.18, "slope_cm-1_per_GPa": 4.2, "kinetic_energy_and_motion": "O 89%; stretches Ni–O"}, {"frequency_cm-1": 375, "symmetry": "Eg", "allowed_in": "Raman", "gruneisen_parameter": 1.82, "slope_cm-1_per_GPa": 3.5, "kinetic_energy_and_motion": "O 89%; stretches Ni–O"}, {"frequency_cm-1": 378, "symmetry": "A1u", "allowed_in": "neither Raman nor infrared", "gruneisen_parameter": 1.79, "slope_cm-1_per_GPa": 3.5, "kinetic_energy_and_motion": "O 89%; stretches Ni–O"}, {"frequency_cm-1": 380, "symmetry": "A2u", "allowed_in": "infrared", "gruneisen_parameter": 1.79, "slope_cm-1_per_GPa": 3.5, "kinetic_energy_and_motion": "O 77%, Ni 21%; stretches Ni–O"}, {"frequency_cm-1": 382, "symmetry": "Eu", "allowed_in": "infrared", "gruneisen_parameter": 1.72, "slope_cm-1_per_GPa": 3.4, "kinetic_energy_and_motion": "O 88%; stretches Ni–O"}, {"frequency_cm-1": 395, "symmetry": "A1g", "allowed_in": "Raman", "gruneisen_parameter": 1.94, "slope_cm-1_per_GPa": 4.0, "kinetic_energy_and_motion": "O 92%; stretches Ni–O"}, {"frequency_cm-1": 398, "symmetry": "Eg", "allowed_in": "Raman", "gruneisen_parameter": 2.08, "slope_cm-1_per_GPa": 4.3, "kinetic_energy_and_motion": "O 89%; stretches Ni–O"}, {"frequency_cm-1": 416, "symmetry": "A1g", "allowed_in": "Raman", "gruneisen_parameter": 1.78, "slope_cm-1_per_GPa": 3.8, "kinetic_energy_and_motion": "O 87%; stretches Ni–O"}, {"frequency_cm-1": 420, "symmetry": "Eu", "allowed_in": "infrared", "gruneisen_parameter": 2.13, "slope_cm-1_per_GPa": 4.6, "kinetic_energy_and_motion": "O 86%; stretches Ni–O"}, {"frequency_cm-1": 448, "symmetry": "A2u", "allowed_in": "infrared", "gruneisen_parameter": 1.97, "slope_cm-1_per_GPa": 4.5, "kinetic_energy_and_motion": "O 87%; stretches Ni–O"}, {"frequency_cm-1": 450, "symmetry": "Eu", "allowed_in": "infrared", "gruneisen_parameter": 1.48, "slope_cm-1_per_GPa": 3.4, "kinetic_energy_and_motion": "O 96%; stretches Ni–O"}, {"frequency_cm-1": 454, "symmetry": "Eg", "allowed_in": "Raman", "gruneisen_parameter": 1.22, "slope_cm-1_per_GPa": 2.9, "kinetic_energy_and_motion": "O 97%; stretches Ni–O"}, {"frequency_cm-1": 456, "symmetry": "Eu", "allowed_in": "infrared", "gruneisen_parameter": 1.3, "slope_cm-1_per_GPa": 3.1, "kinetic_energy_and_motion": "O 95%; stretches Ni–O"}, {"frequency_cm-1": 458, "symmetry": "A1u", "allowed_in": "neither Raman nor infrared", "gruneisen_parameter": 1.88, "slope_cm-1_per_GPa": 4.4, "kinetic_energy_and_motion": "O 94%; stretches Ni–O"}, {"frequency_cm-1": 481, "symmetry": "A2u", "allowed_in": "infrared", "gruneisen_parameter": 0.97, "slope_cm-1_per_GPa": 2.4, "kinetic_energy_and_motion": "O 87%; stretches Ni–O"}, {"frequency_cm-1": 482, "symmetry": "Eg", "allowed_in": "Raman", "gruneisen_parameter": 0.94, "slope_cm-1_per_GPa": 2.3, "kinetic_energy_and_motion": "O 94%"}, {"frequency_cm-1": 484, "symmetry": "Eu", "allowed_in": "infrared", "gruneisen_parameter": 1.33, "slope_cm-1_per_GPa": 3.3, "kinetic_energy_and_motion": "O 93%; stretches Ni–O"}, {"frequency_cm-1": 486, "symmetry": "A1g", "allowed_in": "Raman", "gruneisen_parameter": 0.86, "slope_cm-1_per_GPa": 2.1, "kinetic_energy_and_motion": "O 91%"}, {"frequency_cm-1": 499, "symmetry": "A2u", "allowed_in": "infrared", "gruneisen_parameter": 1.19, "slope_cm-1_per_GPa": 3.0, "kinetic_energy_and_motion": "O 88%; stretches Ni–O"}, {"frequency_cm-1": 508, "symmetry": "Eu", "allowed_in": "infrared", "gruneisen_parameter": 1.27, "slope_cm-1_per_GPa": 3.3, "kinetic_energy_and_motion": "O 97%; stretches Ni–O"}, {"frequency_cm-1": 508, "symmetry": "Eg", "allowed_in": "Raman", "gruneisen_parameter": 0.5, "slope_cm-1_per_GPa": 1.3, "kinetic_energy_and_motion": "O 100%"}, {"frequency_cm-1": 548, "symmetry": "Eg", "allowed_in": "Raman", "gruneisen_parameter": 1.27, "slope_cm-1_per_GPa": 3.6, "kinetic_energy_and_motion": "O 98%; stretches Ni–O"}, {"frequency_cm-1": 561, "symmetry": "A1g", "allowed_in": "Raman", "gruneisen_parameter": 1.11, "slope_cm-1_per_GPa": 3.2, "kinetic_energy_and_motion": "O 96%; stretches Ni–O"}, {"frequency_cm-1": 576, "symmetry": "A1g", "allowed_in": "Raman", "gruneisen_parameter": 0.57, "slope_cm-1_per_GPa": 1.7, "kinetic_energy_and_motion": "O 98%; stretches Ni–O"}, {"frequency_cm-1": 581, "symmetry": "Eu", "allowed_in": "infrared", "gruneisen_parameter": 0.64, "slope_cm-1_per_GPa": 1.9, "kinetic_energy_and_motion": "O 59%, Ni 40%; stretches Ni–O"}, {"frequency_cm-1": 596, "symmetry": "A2u", "allowed_in": "infrared", "gruneisen_parameter": 0.88, "slope_cm-1_per_GPa": 2.7, "kinetic_energy_and_motion": "O 63%, Ni 30%; stretches Ni–O"}, {"frequency_cm-1": 622, "symmetry": "Eu", "allowed_in": "infrared", "gruneisen_parameter": 1.66, "slope_cm-1_per_GPa": 5.3, "kinetic_energy_and_motion": "O 66%, Ti 34%; stretches Ti–O"}, {"frequency_cm-1": 636, "symmetry": "Eg", "allowed_in": "Raman", "gruneisen_parameter": 1.65, "slope_cm-1_per_GPa": 5.4, "kinetic_energy_and_motion": "O 70%, Ti 30%; stretches Ti–O"}, {"frequency_cm-1": 638, "symmetry": "Eu", "allowed_in": "infrared", "gruneisen_parameter": 1.64, "slope_cm-1_per_GPa": 5.4, "kinetic_energy_and_motion": "O 67%, Ti 33%; stretches Ti–O"}, {"frequency_cm-1": 638, "symmetry": "A1g", "allowed_in": "Raman", "gruneisen_parameter": 1.6, "slope_cm-1_per_GPa": 5.3, "kinetic_energy_and_motion": "O 71%, Ti 29%; stretches Ti–O"}, {"frequency_cm-1": 638, "symmetry": "Eg", "allowed_in": "Raman", "gruneisen_parameter": 1.66, "slope_cm-1_per_GPa": 5.4, "kinetic_energy_and_motion": "O 67%, Ti 33%; stretches Ti–O"}, {"frequency_cm-1": 652, "symmetry": "A2u", "allowed_in": "infrared", "gruneisen_parameter": 1.49, "slope_cm-1_per_GPa": 5.0, "kinetic_energy_and_motion": "O 75%, Ti 24%; stretches Ti–O"}, {"frequency_cm-1": 703, "symmetry": "A2u", "allowed_in": "infrared", "gruneisen_parameter": 1.15, "slope_cm-1_per_GPa": 4.2, "kinetic_energy_and_motion": "O 71%, Ti 22%"}, {"frequency_cm-1": 731, "symmetry": "A1g", "allowed_in": "Raman", "gruneisen_parameter": 1.15, "slope_cm-1_per_GPa": 4.3, "kinetic_energy_and_motion": "O 98%"}, {"frequency_cm-1": 736, "symmetry": "A2u", "allowed_in": "infrared", "gruneisen_parameter": 1.18, "slope_cm-1_per_GPa": 4.5, "kinetic_energy_and_motion": "O 99%"}, {"frequency_cm-1": 760, "symmetry": "A2u", "allowed_in": "infrared", "gruneisen_parameter": 1.09, "slope_cm-1_per_GPa": 4.3, "kinetic_energy_and_motion": "O 98%"}, {"frequency_cm-1": 766, "symmetry": "A1g", "allowed_in": "Raman", "gruneisen_parameter": 1.08, "slope_cm-1_per_GPa": 4.3, "kinetic_energy_and_motion": "O 100%"}, {"frequency_cm-1": 792, "symmetry": "A1g", "allowed_in": "Raman", "gruneisen_parameter": 1.08, "slope_cm-1_per_GPa": 4.4, "kinetic_energy_and_motion": "O 74%, Ti 25%; stretches Ti–O"}], "bulk_modulus_GPa": 194, "percent_change_of_axes_for_1_percent_of_volume": {"a": 0.33, "c": 0.34}}, "ground_state": {"method": "r²SCAN+U", "program": "dft", "energy_above_hull_meV_per_atom": 0, "magnetic_order": "ferrimagnetic"}, "notes_on_the_results": {"notes": ["A separate calculation of its harmonic spectrum, by frozen waves, found no imaginary mode at its own wavevectors."]}, "run_times": {"this_property": ["r²SCAN+U relaxation in a fixed cell, 5 runs (43 atoms, 144 k-points, spin-polarised): from 43 s (1 step) to 1.7 min (4 steps) on 16 vCPUs (AMD EPYC), summing to 5.8 min.", "r²SCAN+U finite-difference Γ-point phonons with their ground state, 3 runs (43 atoms, 50 k-points, spin-polarised): 13 to 15 min each on 16 vCPUs (AMD EPYC), summing to 42 min.", "Together these used 13 vCPU-hours."]}}